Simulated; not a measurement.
{"formula": "YAl2", "space_group": "Fd-3m", "property": "the elastic constants, and the bulk, shear and Young's moduli", "method": {"name": "small strains, starting from the crystal as relaxed in vdW-DF3-opt2", "program": "VASP 6.6.1", "run_in": "vdW-DF3-opt2", "as_run": ["VASP strained the relaxed crystal, in vdW-DF3-opt2."], "in_general": "The cell is strained slightly along each independent direction, its atoms are relaxed, and the elastic constants are read from the stresses, in the ground state's own method and magnetic order. The moduli are Hill's means for a dense polycrystal at 0 K. They say how a perfect crystal gives at first, and nothing of when it yields or breaks. Our DFT code, VASP or ABINIT gives the forces and stresses, and our own scripts fit the constants to them. Outside our DFT code they also relax the atoms, and they correct VASP's stress for its cutoff."}, "notes": ["VASP strained the relaxed crystal, in vdW-DF3-opt2."], "structure": {"origin_choice": 2, "cell": {"a": 7.833}, "sites": [["Y", "8a", 0.125, 0.125, 0.125], ["Al", "16d", 0.5, 0.5, 0.5]], "relaxed_in": "vdW-DF3-opt2", "starting_structure": "a calculated one from the Materials Project"}, "values": {"bulk_modulus_in_GPa": 83, "shear_modulus_in_GPa": 63, "Young's_modulus_in_GPa": 151}, "notes_on_the_results": {"notes": ["Elastic constants in GPa (atoms relaxed under strains of about 2%): C₁₁ = 178, C₁₂ = 35.3, C₄₄ = 57.9.", "A polycrystal, by Hill's mean: bulk modulus 82.8 GPa, shear modulus 62.9 GPa, Young's modulus 151 GPa, Poisson's ratio 0.20."]}, "run_times": {"this_calculation": ["The learned potential PET-OMat, finite-difference Hessian to precondition DFT's relaxation, 2 runs (6 atoms): 9 s each on 4 vCPUs (AMD EPYC).", "VASP, vdW-DF3-opt2 relaxation in a fixed cell for the elastic constants, 2 runs (6 atoms, 12×12×12 k-mesh, 3 steps): 4.3 to 5.8 min each on 16 vCPUs.", "Together these used 2.7 vCPU-hours."]}}